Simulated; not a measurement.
{"material": "amorphous Cu₇₀Zr₁₈Si₁₂", "family": "amorphous metals", "design": {"base": "Cu", "second": "Si", "second_percent": 12, "third": "Zr", "third_percent": 18, "fourth": null, "fourth_percent": 0}, "nominal_atomic_percent": {"Cu": 70.0, "Si": 12.0, "Zr": 18.0}, "method": "One cell of this glass, which learned potentials quenched from the melt and DFT then relaxed. One cell's values scatter about the glass's. So fast a quench leaves more disorder than a real glass has, and the composition may really crystallise or unmix. VASP then calculated the cells in r²SCAN at one k-point, without spin. A cell counts as relaxed if no force is over 0.15 eV/Å. For the moduli, our DFT code relaxed the atoms of this cell further, to a tolerance of 0.01 eV/Å, in r²SCAN at one k-point, at VASP's volume and with spin treated as in VASP. Atoms moved by up to 1.17 Å, so the moduli are of a slightly different structure from the other values'. Our DFT code then relaxed the atoms again under each of six strains, at ±1%. A cell gives no moduli if an atom then moves by over 0.15 Å. One k-point is coarse for a metal, so a finer mesh could move the moduli either way. The moduli are Voigt's averages, an upper bound. Neighbours are counted within the mean of their solid-angle shells, and their means are over the atoms. The mean bond length averages each kind of bond's median. The formation energy is from the elements' crystals and molecules, whose runs had their own cutoff and k-meshes, with no correction.", "check_against_measurements": {"summary": "Against measurements on amorphous metals, this method's mean error, and its root-mean-square error in a change, were: density 3% high and 9% (31 cases); Young's modulus 9% low and 17% (58 cases, and 2 with no value). Over amorphous materials of all sorts, they were 1% high and 2% for 50 bond lengths, and 1% high and 13% for 53 coordination numbers. No formation energy or thermal conductivity was compared. Magnetisations were compared almost only for alloys rich in Fe, Co and Ni. The spins start parallel, so a dilute alloy can keep a moment here and really be no ferromagnet, as Co₄₅Y₅₅ did, with 0.12 T. Moduli for which DFT relaxed the atoms under strain, as here, weren't compared with measurements. In those that were, a learned potential proposed how the atoms shift, which relaxes them less fully, and so gives stiffer values. So this record's method is probably further below measured moduli, on average, than that comparison shows.", "properties": {"density": {"bar": "missed, with an error in a change of 9%, against a bar of 5.5% and 80% for predicting no change", "least_change_taken_as_resolved": "10%"}, "Young's modulus": {"bar": "unchecked", "least_change_taken_as_resolved": "22%"}}}, "known_limit": "The mean bond length averages each kind of bond's median length, by their numbers. So it isn't a true mean, and can't show a tail of long bonds.", "atoms_in_the_cell": {"Cu": 70, "Si": 12, "Zr": 18}, "density_g_per_cm3": 7.701, "youngs_modulus_gpa": 89.277, "mean_coordination": 11.74, "mean_bond_length_angstrom": 2.667, "formation_energy_ev_per_atom": -0.131, "bulk_modulus_gpa": 140.004, "shear_modulus_gpa": 32.028, "failures": [], "structure_from_the_learned_potential": {"cubic_cell_side_angstrom": 11.148, "positions_angstrom": {"Cu": [[3.379, 2.448, 6.841], [10.619, 1.478, 6.883], [7.825, 5.205, 9.637], [2.601, 0.614, 0.057], [3.736, 5.814, 4.699], [3.15, 3.752, 10.973], [8.408, 2.996, 3.708], [2.313, 6.667, 6.496], [7.272, 0.707, 3.189], [8.834, 8.081, 5.803], [7.341, 8.382, 3.98], [3.315, 7.526, 8.625], [9.37, 10.273, 1.981], [6.842, 9.816, 10.147], [1.062, 3.025, 7.863], [3.567, 2.026, 9.276], [7.121, 7.189, 11.109], [5.474, 6.385, 9.259], [10.632, 9.084, 4.017], [5.712, 2.302, 7.316], [5.385, 4.497, 3.363], [2.188, 1.027, 3.482], [6.315, 6.752, 2.432], [3.507, 3.006, 4.324], [5.076, 2.32, 0.025], [5.729, 3.681, 9.275], [10.425, 7.474, 7.792], [3.563, 9.824, 3.518], [5.013, 4.199, 5.937], [4.843, 6.632, 6.8], [1.196, 8.808, 8.644], [0.476, 5.346, 7.46], [8.529, 10.315, 4.446], [6.579, 2.8, 2.042], [4.969, 7.842, 4.271], [11.12, 0.868, 0.75], [10.573, 0.782, 9.241], [5.333, 9.072, 8.403], [3.216, 9.895, 9.43], [9.708, 6.812, 10.207], [0.939, 8.631, 6.332], [2.211, 8.259, 11.038], [9.181, 4.839, 0.527], [8.803, 1.664, 1.603], [1.424, 10.524, 5.021], [10.442, 4.58, 9.379], [5.832, 2.074, 4.668], [1.054, 3.297, 3.589], [6.663, 5.1, 7.521], [1.431, 1.855, 5.564], [5.736, 10.315, 4.3], [4.822, 8.206, 10.786], [1.969, 4.313, 5.776], [11.019, 8.334, 0.366], [7.532, 2.965, 10.873], [8.849, 0.199, 10.866], [10.06, 4.92, 3.116], [1.078, 6.5, 9.483], [1.135, 2.535, 10.213], [3.87, 0.577, 5.328], [10.637, 3.099, 1.761], [1.881, 2.406, 1.493], [7.424, 3.38, 5.965], [2.087, 7.988, 4.265], [6.754, 0.731, 0.725], [1.635, 5.548, 3.484], [10.098, 9.369, 9.376], [4.846, 11.035, 10.699], [6.378, 8.396, 6.185], [6.461, 1.056, 9.314]], "Si": [[0.644, 7.36, 2.429], [0.903, 10.334, 10.455], [3.29, 6.184, 10.641], [9.081, 5.422, 7.34], [9.925, 2.67, 10.718], [4.441, 0.27, 7.932], [3.746, 9.731, 1.12], [3.275, 4.216, 2.237], [8.39, 10.819, 8.666], [8.716, 8.89, 0.07], [8.608, 1.419, 5.495], [7.729, 4.825, 2.359]], "Zr": [[9.085, 7.305, 2.205], [6.432, 9.402, 1.71], [4.503, 1.063, 2.34], [5.609, 4.988, 0.492], [1.733, 0.332, 7.871], [10.567, 0.984, 3.675], [8.549, 2.561, 8.289], [0.869, 5.187, 0.688], [3.238, 4.737, 8.315], [10.054, 10.205, 6.658], [7.356, 5.863, 4.943], [10.882, 6.594, 5.152], [3.634, 9.159, 6.293], [10.352, 3.674, 5.603], [7.778, 7.815, 8.371], [6.738, 10.964, 6.641], [1.264, 10.015, 2.134], [3.505, 7.11, 2.093]]}}, "structure_relaxed_by_dft": {"cubic_cell_side_angstrom": 11.149, "positions_angstrom": {"Cu": [[3.378, 2.493, 6.647], [10.633, 1.615, 7.046], [7.861, 5.22, 9.634], [2.626, 0.694, 11.067], [3.558, 6.019, 5.018], [3.041, 3.74, 10.845], [8.4, 2.968, 3.653], [2.105, 6.733, 6.843], [7.12, 0.773, 3.325], [8.941, 8.098, 5.782], [7.472, 8.34, 3.959], [3.466, 7.535, 8.705], [9.522, 10.177, 1.907], [6.861, 9.783, 10.164], [1.28, 3.064, 7.965], [3.598, 2.053, 9.147], [7.182, 7.17, 11.119], [5.581, 6.368, 9.274], [10.691, 9.098, 3.987], [5.614, 2.372, 7.382], [5.15, 4.852, 3.368], [2.185, 1.148, 3.572], [6.427, 6.766, 2.4], [3.395, 3.204, 4.219], [4.95, 2.312, 0.08], [5.792, 3.641, 9.383], [10.471, 7.473, 7.746], [3.6, 9.671, 3.555], [5.048, 4.289, 5.818], [5.038, 6.719, 6.856], [1.278, 8.738, 8.612], [0.31, 5.221, 7.502], [8.574, 10.343, 4.325], [6.348, 2.868, 2.226], [5.097, 7.713, 4.288], [11.085, 0.803, 0.682], [10.525, 0.735, 9.272], [5.397, 9.124, 8.358], [3.278, 9.903, 9.424], [9.811, 6.839, 10.172], [0.888, 8.713, 6.288], [2.199, 8.199, 11.018], [9.195, 4.885, 0.514], [8.778, 1.517, 1.667], [1.488, 10.539, 4.984], [10.46, 4.524, 9.518], [5.546, 2.136, 4.686], [0.934, 3.344, 3.569], [6.674, 4.974, 7.522], [1.336, 1.901, 5.597], [5.758, 10.173, 4.313], [4.866, 8.175, 10.789], [1.861, 4.384, 5.798], [11.033, 8.425, 0.406], [7.48, 3.02, 11.076], [8.73, 0.166, 10.834], [10.057, 4.868, 3.095], [1.174, 6.395, 9.404], [0.977, 2.564, 10.288], [3.828, 0.468, 5.332], [10.594, 3.051, 1.69], [1.876, 2.346, 1.509], [7.346, 3.214, 5.919], [2.07, 7.941, 4.308], [6.685, 0.82, 0.826], [1.743, 5.525, 3.462], [10.14, 9.387, 9.311], [4.879, 10.984, 10.795], [6.502, 8.488, 6.131], [6.402, 1.032, 9.346]], "Si": [[0.711, 7.398, 2.437], [0.976, 10.304, 10.412], [3.29, 6.139, 10.632], [9.051, 5.459, 7.314], [9.777, 2.566, 10.736], [4.413, 0.259, 7.824], [3.761, 9.654, 1.118], [3.243, 4.194, 2.064], [8.331, 10.79, 8.602], [8.749, 8.858, 0.025], [8.698, 1.41, 5.449], [7.736, 4.783, 2.309]], "Zr": [[9.166, 7.258, 2.18], [6.478, 9.413, 1.728], [4.431, 0.911, 2.378], [5.56, 5.02, 0.513], [1.721, 0.329, 7.916], [10.623, 0.96, 3.608], [8.451, 2.552, 8.342], [0.843, 5.259, 0.723], [3.512, 4.746, 8.217], [10.059, 10.333, 6.589], [7.447, 5.749, 4.881], [10.937, 6.557, 5.105], [3.645, 9.072, 6.304], [10.275, 3.651, 5.574], [7.82, 7.843, 8.366], [6.708, 11.09, 6.538], [1.356, 10.098, 2.121], [3.552, 7.074, 2.115]]}}, "run_times": ["tight r²SCAN relaxation in our DFT code, 6 runs (100 atoms): 24 to 85 s each on 16 vCPUs (AMD EPYC, Intel Xeon).", "r²SCAN relaxations in our DFT code at a strain of each sign, 31 runs (100 atoms): 44 to 271 s each on 16 vCPUs (AMD EPYC, Intel Xeon)."]}